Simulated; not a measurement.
{"material": "amorphous Ta₆₆N₃₄", "nominal_atomic_percent": {"N": 34.0, "Ta": 66.0}, "how_its_cells_were_made": "The learned potential PET-MAD-S 1.6 cooled 6 melts of about 100 atoms (starting temperature 4200 to 4500 K) at 93 to 300 K/ps, with its pressure corrected to DFT's, to 45% of their starting temperature, and then to 300 K in a few ps. VASP, in r²SCAN at one k-point, without spin, then relaxed each glass's atoms and volume at 0 K. Springs keep nitrogen atoms from pairing while a cell is hot, so a real melt might lose that nitrogen as gas. So fast a quench leaves more disorder than a real glass has, and the composition may really crystallise or unmix.", "cell": "Number 4 of 6. One cell's values scatter about the glass's.", "atoms_in_the_cell": {"N": 34, "Ta": 66}, "structure": {"method": "A learned potential's quench, relaxed in r²SCAN by VASP.", "cubic_cell_side_angstrom": 11.264, "positions_angstrom": {"N": [[2.02, 5.92, 2.6], [6.76, 4.38, 3.07], [10.56, 2.81, 9.39], [9.74, 1.1, 6.76], [7.17, 2.67, 9.72], [3.74, 3.2, 0.47], [1.07, 5.31, 5.12], [11.23, 10.71, 0.89], [0.39, 0.18, 8.91], [6.83, 0.1, 0.59], [5.4, 0.72, 9.52], [6.03, 7.93, 5.61], [2.38, 0.09, 2.58], [9.21, 5.43, 1.92], [3.06, 3.27, 5.49], [1.44, 8.42, 10.72], [9.89, 1.83, 1.22], [0.92, 5.65, 8.18], [7.52, 0.14, 7.79], [3.45, 10.68, 6.37], [3.37, 5.8, 6.95], [1.21, 0.53, 6.41], [6.64, 7.14, 2.26], [7.93, 5.28, 10.39], [1.71, 8.87, 5.41], [10.38, 8.08, 10.97], [4.84, 8.61, 7.91], [1.02, 1.55, 4.2], [9.34, 11.17, 10.2], [5.07, 1.91, 3.78], [11.15, 3.53, 6.5], [3.04, 8.37, 1.84], [9.83, 6.54, 4.51], [3.84, 7.07, 10.68]], "Ta": [[3.0, 1.56, 6.76], [8.58, 7.34, 2.9], [4.61, 4.05, 6.83], [5.06, 3.52, 2.37], [4.5, 10.68, 8.19], [8.74, 4.67, 3.91], [8.95, 1.79, 3.23], [0.37, 7.26, 9.32], [10.5, 8.79, 1.62], [5.96, 5.97, 4.29], [7.2, 10.99, 9.82], [6.2, 1.9, 7.85], [7.0, 9.14, 1.21], [11.26, 1.39, 10.83], [1.76, 4.21, 6.94], [8.14, 6.59, 8.58], [8.77, 3.74, 9.29], [0.02, 9.89, 10.18], [10.76, 0.44, 5.14], [4.87, 7.55, 1.34], [7.42, 4.68, 6.78], [9.55, 11.03, 8.2], [2.28, 7.8, 3.62], [9.69, 6.19, 11.26], [10.95, 8.41, 4.78], [9.28, 2.9, 6.0], [4.01, 8.8, 5.8], [8.09, 7.24, 5.66], [10.44, 3.73, 1.59], [0.24, 3.45, 4.28], [3.04, 1.36, 0.95], [2.02, 6.86, 0.69], [2.07, 10.83, 4.63], [6.96, 9.3, 7.38], [1.3, 9.96, 7.37], [0.41, 1.96, 7.81], [4.97, 0.4, 5.22], [1.72, 7.11, 6.63], [2.01, 4.01, 1.66], [10.44, 5.65, 6.39], [6.08, 4.67, 9.36], [4.75, 10.66, 11.17], [3.22, 3.07, 9.46], [0.38, 0.98, 2.32], [6.37, 0.64, 2.51], [6.67, 2.84, 4.73], [8.66, 8.71, 10.08], [7.02, 5.42, 1.12], [3.07, 8.69, 9.53], [4.35, 5.1, 0.11], [5.44, 6.68, 7.22], [9.95, 8.54, 7.37], [7.81, 0.31, 5.73], [2.01, 9.92, 0.86], [5.79, 8.13, 9.86], [2.97, 2.08, 3.71], [6.38, 9.42, 4.22], [3.03, 5.0, 4.21], [0.51, 4.4, 9.91], [3.14, 5.78, 9.04], [5.56, 2.25, 10.97], [8.97, 11.21, 0.94], [2.38, 0.37, 9.67], [4.11, 10.04, 2.7], [8.95, 10.13, 3.58], [11.25, 6.13, 2.93]]}}, "density": {"method": "The volume that VASP's r²SCAN gave after the learned potential's quench.", "known_error": "Against 31 measured amorphous metals it was 3% high on average, and its root-mean-square error in a change was 9%.", "g_per_cm3": 14.4}, "resistivity": {"method": "Calculated by the Kubo–Greenwood formula, in r²SCAN without spin, by our plane-wave PAW DFT code, at 500 eV on a shifted 3×3×3 mesh. The formula's delta function is broadened to a half-width of 0.1 eV at 1/e of its height. The conductivity is averaged over the axes. The structure is VASP's relaxed one, with no thermal motion, so the temperature enters only by the Fermi function. Spin–orbit coupling, localisation beyond the cell, and a real sample's impurities, voids and surfaces are left out.", "known_error": "It narrowly missed our bar on 93 measured amorphous metals with under 40% of Mn, Fe and Co. It was about 10% low on average, and the root-mean-square error of the logarithm was 26% (32% among films), against 53% for one constant. By a split made afterwards, the 71 that are based on transition metals give 21% against 28%, with 83% of clearly different pairs in the right order, where our bar is 85%. All ten that measure over 300 µΩ cm came out at 0.4 to 0.7 of that. Only one of the 93 held nitrogen, and none was a boride or phosphide of an early transition metal.", "cautions": ["Some of these results are doubtful; see the notes after them."], "at_300_k_microohm_cm": 257.0, "at_other_broadenings_microohm_cm": {"0.05 eV": 295.0, "0.2 eV": 244.0, "0.4 eV": 228.0}, "notes_on_the_results": {"cautions": ["In this cell, the program found no broadening at which the conductivity is level at 300 K.", "The ten checked alloys that were calculated at over 200 µΩ cm came out at 0.5 to 1.4 of their measured values, and mostly too low."]}}, "density_of_states": {"method": "Our sums over the same levels, in r²SCAN without spin, by our plane-wave PAW DFT code, each broadened by exp(−x²/s²) with s = 0.15 eV, and counting both spins.", "known_error": "It wasn't checked against measurements. A measured Sommerfeld coefficient is larger than the bare one, by the electrons' coupling to vibrations and spins.", "at_the_fermi_level_per_ev_and_atom": 0.38}, "run_times": ["r²SCAN ground state and Kubo–Greenwood sums in our DFT code (100 atoms): 193 s on 16 vCPUs (AMD EPYC)."]}